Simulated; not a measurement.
{"formula": "KInS2", "space_group": "C2/c", "property": "relaxed structure and ground state", "method": {"name": "SCAN", "program": "VASP 6.6.1", "in_general": "The crystal is relaxed with density functional theory in VASP, a plane-wave PAW code, using SCAN, a meta-GGA functional, with spin. DFT starts from a learned potential's guess (PET-MAD or PET-OMat) where that lies near the starting structure, and from the starting structure too where the guess goes far. A few collinear magnetic orders are tried wherever a moment survives, and the relaxation keeps the starting symmetry unless such an order lowers it. All this is at 0 K, for perfectly ordered crystals, without zero-point energy, spin–orbit coupling, a Hubbard U or long-range dispersion forces. VASP gives the energies, forces and stresses, and our own optimiser moves the atoms and the cell, with the stress corrected for the finite cutoff."}, "values": {"volume_Å3_per_atom": 28.06, "density_g_per_cm3": 3.23, "formation_energy_eV_per_atom": -1.154, "band_gap_eV": 2.63, "least_direct_gap_eV": 2.63, "magnetic_order": "none"}, "structure": {"cell": {"a": 11.041, "b": 11.041, "c": 14.991, "beta": 100.65}, "sites": [["K", "8f", 0.034, 0.1877, 0.3822], ["K", "8f", 0.2173, 0.4384, 0.1192], ["In", "8f", 0.1003, 0.1888, 0.6543], ["In", "8f", 0.1479, 0.4369, 0.8462], ["S", "4e", 0, 0.4281, 0.25], ["S", "4e", 0, 0.9465, 0.25], ["S", "8f", 0.0484, 0.3137, 0.9484], ["S", "8f", 0.2014, 0.0635, 0.5535], ["S", "8f", 0.2406, 0.1877, 0.2491]], "relaxed_in": "SCAN", "starting_structure": "a measured one from the Crystallography Open Database", "before_relaxation": {"space_group": "C2/c", "cell": {"a": 11.003, "b": 10.995, "c": 15.021, "beta": 100.6}, "sites": [["K", "8f", 0.0342, 0.1874, 0.384], ["K", "8f", 0.2168, 0.4382, 0.1165], ["In", "8f", 0.1004, 0.1885, 0.6552], ["In", "8f", 0.1478, 0.4361, 0.8448], ["S", "4e", 0, 0.4284, 0.25], ["S", "4e", 0, 0.9487, 0.25], ["S", "8f", 0.0485, 0.3129, 0.9464], ["S", "8f", 0.2017, 0.0643, 0.5557], ["S", "8f", 0.2403, 0.1879, 0.2494]]}}, "measured": ["Measured at an unlisted temperature: a = 11.003 Å, b = 10.995 Å, c = 15.021 Å and β = 100.60° (Eisenmann and Hofmann, Zeitschrift für Kristallographie 195, 318, 1991; COD 8104474). The relaxed volume is 0.6% larger. In the measured cell, the relaxed fractional coordinates put every atom within 0.04 Å of its measured place."], "notes_on_the_results": {"notes": ["Relaxed KInS₂: space group C2/c, 32 atoms in the primitive cell, 28.06 Å³ per atom, 3.23 g/cm³", "Neighbours: K1 has 6 S at 3.17 to 3.30 Å [distorted KS₆ trigonal prism]. K2 has 6 S (1 at 3.19, 1 at 3.21 and 4 at 3.37 Å) [distorted KS₆ trigonal prism; 2 more S at 4.00 to 4.05 Å]. In1 and In2 have 4 S at 2.45 to 2.47 Å [InS₄ tetrahedron, angles 105 to 113°]. S1, S2 and S5 have 2 In at 2.47 Å (106° apart) and 4 K at 3.29 to 3.37 Å. S3 and S4 have 2 In at 2.45 to 2.46 Å (104 to 106° apart) and 2 K at 3.17 to 3.21 Å. The shortest In–In distance is 3.87 Å, K–In 3.88 Å and K–K 3.89 Å.", "Formation energy: −1.154 eV per atom, from bcc K (space group Im-3m), tetragonal In (space group I4/mmm) and orthorhombic S₈ (space group Fddd).", "Magnetism: no moments survive from a start with parallel spins.", "Band gap (SCAN): 2.63 eV, direct, at Γ. The valence bands are as high at a point near k = (0.13, 0.13, −0.04), to within 0.01 eV. Here k is in the reciprocal axes of the conventional cell."]}, "run_times": {"this_calculation": ["The learned potential PET-MAD, first guess at the structure, which DFT may not use (32 atoms): 13 s on 4 vCPUs (AMD EPYC).", "VASP, SCAN single point, 2 runs (32 atoms): 15 min (9 k-points, spin-polarised, light settings) and 16 min (24 k-points) on 16 vCPUs (Intel Xeon).", "The learned potential PET-OMat, finite-difference Hessian to precondition DFT's relaxation (32 atoms): 12 s on 4 vCPUs (Intel Xeon).", "VASP, SCAN relaxation (32 atoms, 9 k-points, 3 steps): 11 min on 16 vCPUs (AMD EPYC).", "VASP, SCAN single point with band energies (32 atoms, 12 k-points, bands at 78 k-points): 70 min on 16 vCPUs (Intel Xeon).", "Together these used 30 vCPU-hours."]}}